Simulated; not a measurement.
{"title": "The binding of Co–N pairs in Al", "host": {"structure": "face-centred cubic", "space_group": "Fm-3m (225)", "sites_in_the_supercell": 108, "its_shortest_side_Å": 12.0}, "method": "Plane-wave PAW DFT in VASP 6.6.1, at 0 K and with no zero-point energy, in one periodic supercell of the ideal crystal. The learned potential PET-MAD proposed starts, and r²SCAN relaxed them. PBEsol and RPBE are single points on those structures, scaled to each one's own volume, and might themselves prefer others. r²SCAN is corrected to a denser k-mesh, on which the other two ran self-consistently. All three share r²SCAN's correction for elastic images. Relaxations were at a fixed lattice, at 420 eV on a 2×2×2 shifted mesh. The pairs' began shaken, and any symmetry that they nearly ended with was then made exact. The guests' values are from final single points at 500 eV, on a 4×4×4 shifted mesh in r²SCAN, with Gaussian smearing of 0.2 eV extrapolated to none. The denser mesh is 6×6×6 shifted, with r²SCAN's density held, so VASP warns of its stress and forces, which aren't used. For the binding at 1.96 Å, the pair and its lone guests were relaxed further, on forces corrected to those final settings, wherever that lowered them. The lone guests are shown after that, and the other pairs' values count from them as they were before it. The potential relaxed 35 placings of the pair, and r²SCAN 3 of those: the nearest few, and the potential's lowest. So a lower form, or a bound one further apart, can have been missed. Sites are compared without the correction for images, with a replaced atom going to the bulk. Alone, Co was relaxed with spin. No lone moment over 0.15 μB lasted, so the pairs were first relaxed without spin, and their final points started with moments of one sign. A run with spin began with a few cycles of PBEsol+U, which aren't meant to converge, so that its moments started full. No value has a U.", "definitions": "A binding energy is the total energy of the two lone guests' cells, less that of the pair's cell and the perfect one, so it's positive where they attract. It's corrected for each cell's elastic energy with its periodic images, by point dipoles in an anisotropic continuum, from r²SCAN's stresses and stiffness in all three methods. Each guest is on the site that r²SCAN found lowest for it alone, of those listed as tried, and may shift in a pair. Only the lowest place of each sort is given, and another, such as a second kind of void, can lie within 0.03 eV. The host lacks only the atoms that the guests replace. No further vacancy, antisite or third guest takes part, and nothing precipitates, though any of those may lie far lower. Spins are collinear, with no spin–orbit coupling. A relaxation volume is that by which the free crystal would swell, and a moment is that in the atom's own sphere. A guest's neighbours are the host's atoms up to 0.35 Å beyond its nearest. A lone guest's offset of under 0.1 Å from its site may only be left from a shaken start.", "lab_check": "Pairs of a substitutional and an interstitial guest missed our mark against measurements. For O with Ti, V and Ta in Nb, r²SCAN binds too weakly by 0.19, 0.14 and 0.24 eV (27, 25 and 80%), so its mean error is 37% of their mean binding, where the mark was 30%. The signs and the order are right. Those measurements (Lauf and Altstetter, Acta Metall. 27, 1979) rest on a model of trapping in alloys of a few per cent. No other host, and no interstitial but O, was checked.", "known_errors": "The cell's size is probably the largest error. Going from 108 to 256 atoms moved r²SCAN's binding energy of the closest pair by 0.004 eV (2%) for Al–Al in Cu and 0.005 (10%) for Cu–Cu in Al, but by 0.08 (48%) for Ti–O in Al, whose greatest fell by 0.06 (60%). So one of under about 0.1 eV may be the cell's, even where the methods agree. Relaxing at the coarser settings can leave 0.02 eV, which is 20% of a weak binding of 0.1 eV. In five cases, denser meshes moved r²SCAN's by up to 0.024 eV (at most 14% of a case's largest), and the other two methods', with the shared correction, by up to 0.04 (at most 42%). In two, a higher cutoff with harder datasets moved them by up to 0.008 eV (5%). Those tests moved a lone guest's relaxation volume by up to 1.3 Å³ (20%). A harder search with the same potential, from another seed, found no lower pair in 6 of 6 cases. All these tests were in Al or Cu, but for one of the self-consistent mesh in Mo. Halving the smearing moves a binding energy by 0.005 eV on average (5% of a weak one), and by up to 0.025. No second code has repeated these values.", "host's_volume_per_atom_Å³": {"r²SCAN": 15.85, "PBEsol": 16.19, "RPBE": 16.76}, "lone_guests_in_r²SCAN": {"Co": {"site": "in place of Al", "neighbours_Å": "12 Al at 2.72", "off_its_site_Å": 0.0, "Bader_charge": -1.28, "moment_μB": 0.09, "relaxation_volume_Å³": -12.0, "principal_elastic_dipoles_eV": [-6.9, -6.9, -6.9]}, "N": {"site": "between the sites", "other_sites_tried_eV_above_it": {"started in a vacancy of Al, but a host atom then left its own site": 0.78}, "neighbours_Å": "4 Al at 1.85", "Bader_charge": -2.47, "relaxation_volume_Å³": 11.1, "principal_elastic_dipoles_eV": [6.5, 6.5, 6.5]}}, "pairs": [{"distance_Å": 1.96, "binding_energy_eV": {"r²SCAN": -0.517, "PBEsol": -0.46, "RPBE": -0.512}, "of_which_the_corrections_eV": {"for_images": -0.03, "r²SCAN's_to_the_densest_mesh": 0.145}, "r²SCAN": {"shared_neighbours": 0, "host's_largest_move_Å": 0.08, "Co": {"neighbours_Å": "3 Al at 2.51, 6 Al at 2.76", "off_its_site_Å": 0.33, "Bader_charge": -1.55, "moment_μB": 0.06}, "N": {"neighbours_Å": "3 Al at 1.84", "Bader_charge": -2.18, "moment_μB": 0.0}}}, {"distance_Å": 3.46, "binding_energy_eV": {"r²SCAN": -0.013, "PBEsol": -0.016, "RPBE": -0.029}, "of_which_the_corrections_eV": {"for_images": -0.03, "r²SCAN's_to_the_densest_mesh": 0.081}, "r²SCAN": {"shared_neighbours": 2, "host's_largest_move_Å": 0.18, "Co": {"neighbours_Å": "2 Al at 2.65, 3 Al at 2.68, 2 Al at 2.74, 2 Al at 2.78, 2 Al at 2.80, 1 Al at 2.83", "off_its_site_Å": 0.12, "Bader_charge": -1.37, "moment_μB": 0.02}, "N": {"neighbours_Å": "1 Al at 1.84, 2 Al at 1.85, 1 Al at 1.86", "Bader_charge": -2.47, "moment_μB": 0.0}}}, {"distance_Å": 4.3, "binding_energy_eV": {"r²SCAN": 0.022, "PBEsol": 0.023, "RPBE": 0.008}, "of_which_the_corrections_eV": {"for_images": -0.03, "r²SCAN's_to_the_densest_mesh": 0.099}, "r²SCAN": {"shared_neighbours": 1, "host's_largest_move_Å": 0.2, "Co": {"neighbours_Å": "1 Al at 2.64, 2 Al at 2.72, 5 Al at 2.73, 2 Al at 2.75, 2 Al at 2.77", "off_its_site_Å": 0.02, "Bader_charge": -1.23, "moment_μB": 0.23}, "N": {"neighbours_Å": "3 Al at 1.86, 1 Al at 1.87", "Bader_charge": -2.46, "moment_μB": 0.0}}}], "greatest_binding_energy_of_these_eV": {"r²SCAN": 0.022, "PBEsol": 0.023, "RPBE": 0.008}, "the_methods'_agreement": {"the_closest_form": "repels in r²SCAN, PBEsol and RPBE", "each_method's_lowest_form": "attracts in r²SCAN and PBEsol; is within 0.02 eV of no binding in RPBE", "methods_that_prefer_another_form_than_r²SCAN's_by_over_0.02_eV": "none"}, "pairing_constant": {"about": "The number of pairs over the product of the lone guests' numbers, all three counted per host atom, in a dilute solution at equilibrium. It's summed over the listed forms that bind, each by its number of orientations, and has no vibrational or magnetic entropy, so it's good only to an order of magnitude at best. It's less sure where a lone guest rattles on its site, as F does in Cu, whose 24 orientations could as well count as one. The guests may not move fast enough to reach it.", "log10_at_100_°C": {"r²SCAN": 1.4, "PBEsol": 1.4, "RPBE": 1.2}, "log10_at_400_°C": {"r²SCAN": 1.2, "PBEsol": 1.3, "RPBE": 1.1}}, "atoms_near_r²SCAN's_lowest_pair_Å": "Co 0.00 0.00 0.00; N -2.97 -0.96 -2.97; Al -1.91 -2.04 -4.05; Al -4.05 -2.04 -1.91; Al -4.06 0.08 -4.06; Al -1.87 0.07 -1.87; Al 1.93 -1.91 0.00; Al 0.00 -1.91 1.93; Al 1.93 0.02 1.93; Al -1.93 -1.93 0.04; Al 0.04 -1.93 -1.93; Al -1.93 0.02 1.93; Al 1.93 0.02 -1.93; Al 1.93 1.96 0.00; Al 0.00 1.96 1.93; Al -1.94 1.97 0.01; Al 0.01 1.97 -1.94; Al -1.98 2.04 -3.98; Al -3.98 2.04 -1.98; Al -4.02 0.02 0.03; Al 0.03 0.02 -4.02; Al -1.98 -3.99 -1.98; Al -2.00 0.02 -6.02; Al -6.02 0.02 -2.00; Al -4.00 -4.01 -4.00; Al -3.99 -1.98 -6.02; Al -6.02 -1.98 -3.99", "doubts": ["Some of these results are doubtful; see the notes after them."], "notes_on_the_results": {"doubts": ["At 3.46 and 4.30 Å, the correction to the densest mesh is over half the size of r²SCAN's binding energy, and a denser one could change it again. The methods share that mesh, so their agreement doesn't test it."]}, "run_times": ["a reference's energy against its size, by r²SCAN in VASP (1 atoms): 53 s on 32 vCPUs (AMD EPYC).", "a reference's energy against its size, by PBEsol in VASP (1 atoms): 31 s on 32 vCPUs (AMD EPYC).", "a reference's energy against its size, by RPBE in VASP (1 atoms): 35 s on 32 vCPUs (AMD EPYC).", "a relaxation by r²SCAN at the quick settings, in VASP, 14 runs (108 to 109 atoms): 159 to 2,057 s each on 32 vCPUs (AMD EPYC, Intel Xeon).", "the strained host, for its stiffness, by r²SCAN in VASP, 6 runs (1 atoms): 191 to 357 s each on 32 vCPUs (AMD EPYC).", "tests of the perfect cell for a distortion and a moment, by r²SCAN in VASP (108 atoms): 1,274 s on 32 vCPUs (AMD EPYC).", "a single point by r²SCAN at the final settings, and on a denser mesh with its density held, in VASP, 10 runs (108 to 109 atoms): 887 to 27,449 s each on 32 vCPUs (AMD EPYC, Intel Xeon).", "a search with the learned potential PET-MAD, 6 runs: 35 to 150 s each on 8 vCPUs (AMD EPYC, Intel Xeon).", "a single point by PBEsol at the final settings, in VASP, 8 runs (108 to 109 atoms): 220 to 6,543 s each on 32 vCPUs (AMD EPYC, Intel Xeon).", "a single point by RPBE at the final settings, in VASP, 8 runs (108 to 109 atoms): 363 to 12,198 s each on 32 vCPUs (AMD EPYC, Intel Xeon)."]}